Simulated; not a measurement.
{"formula": "Nb2(PO4)3", "space_group": "C2/c", "property": "orbital make-up of the electronic states", "method": {"name": "r²SCAN, with Löwdin's projections of the states", "program": "our DFT code", "known_error": "In our tests on 61 crystals, our DFT code and VASP agreed within 0.05 eV on a centre and 1 point on a share nine times in ten, but another choice of orbitals often changes a share by 10 to 60% of itself, and typically moves a centre by 0.1 eV, or by 0.3 for an early metal's d and 0.7 for a metal's p."}, "notes": ["Our DFT code projects the states on free atoms' orbitals, made orthogonal by Löwdin's method, and our own script averages over energy, so counts and shares are approximate.", "A shell's centre is the mean energy of the middle 80% of its filled states, over all its element's atoms, and its marks are the means around their 10% and 90% points. Its count includes its share of the bonds, so a formally empty shell has one too.", "Energies are from the Fermi level, and states are counted down to −12 eV. A shell may have gaps between its marks, so its centre is a mean and needn't be a level. Weight in a distant band can pull a mark far out, and the centre too.", "Densities of states are of both spins, and are converged to about 5%, except beside narrow peaks and in dips. Those at the Fermi level are averaged over about 0.1 eV, so beside a steep edge they take in its tail.", "The rest of the states lies in shells that aren't named, such as most elements' outer s, or in no orbital, as between the atoms. Most metals' empty p shells aren't projected on, so their neighbours' counts and shares take in part of that weight.", "The remaining notes are on the crystal's structure and ground state.", "Without a U, r²SCAN can turn an insulating oxide or halide with moments into a metal.", "r²SCAN can give a metal moments that are too large, or that the real one lacks, and can choose the wrong order."], "caution": "Some of these results are doubtful; see the notes after them.", "values": {"filled_shells": {"Nb 4d": {"electrons_per_atom": 2.5, "centre_eV": -6.73, "lower_mark_eV": -10.3, "upper_mark_eV": -0.9}, "P 3p": {"electrons_per_atom": 1.0, "centre_eV": -8.67, "lower_mark_eV": -10.1, "upper_mark_eV": -5.6}, "O 2p": {"electrons_per_atom": 4.8, "centre_eV": -6.31, "lower_mark_eV": -9.7, "upper_mark_eV": -4.0}}, "states_at_the_fermi_level_per_eV_per_atom": 0.16, "mean_states_per_eV_per_atom_in_ranges_from_the_fermi_level": {"−1.5 to 0 eV": 0.04, "−0.3 to 0 eV": 0.2, "0 to 0.3 eV": 0.17, "0 to 1.5 eV": 0.42}, "shares_at_the_fermi_level_percent": {"Nb 4d": 71, "O 2p": 19, "P 3p": 4, "the rest": 6}, "states_at_the_fermi_level_per_eV_per_atom_of_its_element": {"Nb 4d": 0.99, "P 3p": 0.041, "O 2p": 0.043}}, "structure": {"cell": {"a": 15.166, "b": 8.751, "c": 8.925, "beta": 123.86}, "sites": [["Nb", "8f", 0.1073, 0.2491, 0.0757], ["P", "4e", 0, 0.4673, 0.25], ["P", "8f", 0.1404, 0.1114, 0.7449], ["O", "8f", 0.0465, 0.1822, 0.5738], ["O", "8f", 0.0653, 0.4318, 0.9176], ["O", "8f", 0.0768, 0.3682, 0.2331], ["O", "8f", 0.133, 0.138, 0.9064], ["O", "8f", 0.1421, 0.0625, 0.2191], ["O", "8f", 0.2429, 0.1789, 0.7789]], "relaxed_in": "r²SCAN", "starting_structure": "a measured one from the Crystallography Open Database"}, "ground_state": {"method": "r²SCAN", "program": "our DFT code", "energy_above_hull_meV_per_atom": 0, "magnetic_order": "ferromagnetic", "kind_of_order_is_decided_in_this_method": false}, "notes_on_the_results": {"notes": ["What a shell has below the lowest energy that is counted, as in the 2s bands of N, O and F, is left out, so its count can be short. That limit may run through a band here, so the marks and centres of P 3p may depend on it.", "Within 1.5 eV of the Fermi level the density of states, per eV and atom and averaged over about 0.1 eV, is highest (0.69) at +0.85 eV. It stays above half of that from +0.28 to +1.28 eV. Unaveraged, it is under 0.002, as in a gap or a very light band, from about −3.58 to −0.23 eV.", "The remaining notes are on the crystal's structure and ground state.", "The crystal's relaxation began in space group R-3c with 34 atoms in the primitive cell, and didn't keep that symmetry.", "The magnetic order is undecided, since the lowest states are too close to rank with confidence.", "The ground state's Fermi level lies about 0.2 eV above a gap of about 3.4 eV, with 2 electrons between them for every 34 atoms."]}, "run_times": {"this_property": ["Our DFT code, r²SCAN single point with density of states (34 atoms, 180 k-points, 1,089-point k-mesh for the density of states, spin-polarised): 5.2 min on 16 vCPUs (AMD EPYC)."]}}